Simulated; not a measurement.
{"formula": "FeSbF4", "space_group": "C2/m", "property": "band gap and magnetic moments under pressure", "method": {"name": "r²SCAN+U (U = 2.5 eV on Fe), from cells of slightly less and more volume with the shape and atoms relaxed, at 0 K", "program": "dft", "known_error": "In our tests of r²SCAN on nine mostly stiff crystals without moments, the gap's dE/d ln V was on average 1.0 eV from the measured one and its dE/dP 7 meV per GPa, though a soft crystal's error per GPa can be many times that, and those tests say nothing of a magnet's slopes."}, "notes": ["The slopes leave out spin–orbit coupling, which can change them.", "The remaining notes are on the crystal's structure and ground state.", "In our tests on five chlorides and bromides, the gap in r²SCAN with a U was up to 1.5 eV too narrow. We have tested no fluoride, whose gap may be several eV too narrow.", "r²SCAN+U can choose the wrong magnetic order, or give one to a crystal that really has none."], "caution": "Some of these results are doubtful; see the notes after them.", "values": {"gap_slope_with_pressure_meV_per_GPa": -7.4, "gap_slope_with_log_volume_eV": 0.13, "least_direct_gap_slope_with_log_volume_eV": 0.13, "log_moment_slope_with_log_volume": 0.03, "hydrostatic_bulk_modulus_GPa": 17.2}, "structure": {"cell": {"a": 14.043, "b": 4.568, "c": 7.25, "beta": 118.93}, "sites": [["Fe", "4i", 0.1068, 0, 0.2314], ["Sb", "4i", 0.2135, 0, 0.84], ["F", "4i", 0.0529, 0, 0.8972], ["F", "4i", 0.1141, 0, 0.5207], ["F", "4i", 0.2573, 0, 0.3095], ["F", "4i", 0.353, 0, 0.8096]], "relaxed_in": "r²SCAN+U (U = 2.5 eV on Fe)", "starting_structure": "a calculated one from the Alexandria database"}, "ground_state": {"method": "r²SCAN+U", "program": "dft", "energy_above_hull_meV_per_atom": 281, "band_gap_eV": 0.18, "band_gap_with_spin_orbit_eV": 0.18, "magnetic_order": "antiferromagnetic"}, "notes_on_the_results": {"notes": ["With 1% less and more volume (steps of 0.01 in ln V), and the shape and atoms relaxed, in the same magnetic order, the pressure changes by +0.18 and −0.16 GPa, which is a bulk modulus of 17.2 GPa. Each 1% of volume changes a by 0.33%, b by 0.60% and c by 0.07%, and the angles too.", "The r²SCAN+U gap changes by −1 meV when squeezed and by +1 meV when stretched, so dE/d ln V is 0.13 eV and dE/dP is −7.4 meV per GPa.", "The gap stays direct, so the least direct gap has nearly the same slope.", "The integral of the spin density's size, which is 0.68 μB per atom, changes by −0.03% when squeezed and by +0.03% when stretched, so d ln m/d ln V is 0.03.", "Its elastic constants didn't settle whether the structure is mechanically stable, and these results are for it with its symmetry kept.", "A slope of under 1 eV in the volume is within the method's error, so even its sign is unsure.", "The remaining notes are on the crystal's structure and ground state.", "The crystal's relaxation moved far from the starting structure."]}, "run_times": {"this_property": ["r²SCAN+U relaxation in a fixed cell, 7 runs (12 atoms, 200 k-points, spin-polarised): from 27 s (1 step) to 2.0 min (6 steps) on 16 vCPUs, summing to 8.4 min.", "r²SCAN+U single point with band energies, 3 runs (12 atoms, 200 k-points, bands at 182 k-points, spin-polarised): 26 to 36 s each on 16 vCPUs (AMD EPYC), summing to 98 s.", "Together these used 2.7 vCPU-hours."]}}